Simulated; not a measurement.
{"formula": "PbO", "space_group": "Aem2", "property": "phonon spectrum", "method": {"name": "harmonic phonons by finite displacements in r²SCAN+rVV10", "program": "Our DFT code for the forces and phonopy 4.13 for the interpolation, with our own scripts for the force constants and sums", "known_error": "In our tests of r²SCAN, 11 of 136 crystals with a measured structure had an imaginary mode, and in 7 crystals whose lowest mode was at 20i to 73i cm⁻¹, VASP's lay within 9 cm⁻¹ of it."}, "notes": ["The force constants are from frozen waves at 8 distinct wavevectors, on a superlattice that is at least 9 Å across.", "The LO–TO splitting is from Born charges and ε∞ found by perturbation theory in our DFT code with r²SCAN.", "The optical frequencies at Γ are without the shift of the longitudinal modes.", "The zone's boundary is listed only where a wave doubles the cell.", "The dispersion's lines are in the reciprocal axes of the conventional cell, and run from Γ up to the wave that doubles the primitive cell. A point with * is interpolated, which is least sure for the lowest branches, and can make a real mode imaginary. At ζ = 0 the longitudinal modes have their shift for that direction. On a superlattice under 10 Å across, a low mode with * can be off by half or more, as one was in our test of HfVGe.", "A negative frequency is an imaginary one.", "Wavevectors q are in the reciprocal axes of the conventional cell.", "The vibrations are calculated without spin–orbit coupling, which can shift them with such heavy atoms.", "The remaining notes are on the crystal's structure and ground state.", "The gap in r²SCAN+rVV10 is typically 20 to 30% too narrow, by our tests.", "With spin–orbit coupling a gap in r²SCAN+rVV10 is usually too narrow, so it needn't be nearer the real one than the gap without."], "caution": "Some of these results are doubtful; see the notes after them.", "values": {"has_imaginary_modes": true, "most_imaginary_frequency_cm-1": -120, "most_imaginary_at": "q = (0, 0, 1)", "highest_frequency_cm-1": 533, "optical_frequencies_at_gamma_cm-1": [33, 47, 65, 137, 192, 284, 300, 418, 438], "highest_longitudinal_frequency_at_gamma_cm-1": 532, "frequencies_at_zone_boundary_cm-1": {"q = (0, 0, 1)": [-120, 70, 80, 81, 92, 95, 117, 167, 304, 334, 389, 407], "q = (1/2, 0, 1)": [-105, 75, 83, 83, 89, 94, 114, 174, 296, 328, 413, 427], "q = (1/2, 0, 0)": [14, 16, 35, 39, 43, 63, 134, 192, 282, 298, 421, 531], "q = (1/2, 1/2, 1/2)": [33, 33, 74, 74, 139, 139, 292, 292, 318, 318, 450, 450], "q = (0, 1/2, 1/2)": [33, 33, 79, 79, 136, 136, 292, 292, 315, 315, 443, 443]}, "dispersion_cm-1": {"(ζ, 0, 0)": {"ζ = 0": [0, 0, 0, 33, 47, 65, 137, 192, 284, 300, 418, 533], "ζ = 1/12*": [-5, 4, 11, 32, 48, 65, 136, 192, 284, 300, 419, 533], "ζ = 1/8*": [-4, 6, 14, 31, 48, 65, 136, 192, 284, 300, 419, 533], "ζ = 1/4*": [8, 11, 25, 30, 49, 64, 135, 192, 283, 299, 420, 532], "ζ = 3/8*": [13, 15, 32, 34, 47, 63, 134, 192, 282, 298, 421, 531], "ζ = 1/2": [14, 16, 35, 39, 43, 63, 134, 192, 282, 298, 421, 531]}, "(0, ζ, 0)": {"ζ = 0": [0, 0, 0, 47, 65, 137, 192, 284, 300, 386, 418, 438], "ζ = 1/4*": [22, 31, 57, 70, 80, 131, 187, 299, 309, 364, 424, 438], "ζ = 1/2*": [54, 58, 81, 90, 103, 116, 177, 295, 310, 338, 414, 431], "ζ = 3/4*": [71, 72, 76, 96, 103, 112, 171, 180, 317, 324, 394, 411], "ζ = 1": [-120, 70, 80, 81, 92, 95, 117, 167, 304, 334, 389, 407]}, "(0, 0, ζ)": {"ζ = 0": [0, 0, 0, 33, 47, 65, 143, 284, 300, 364, 438, 462], "ζ = 1/4*": [-35, 16, 45, 47, 55, 77, 140, 287, 317, 355, 437, 457], "ζ = 1/2*": [-73, 45, 62, 72, 78, 92, 132, 293, 312, 343, 425, 437], "ζ = 3/4*": [-107, 68, 75, 86, 87, 92, 121, 246, 300, 340, 396, 413], "ζ = 1": [-120, 70, 80, 81, 92, 95, 117, 167, 304, 334, 389, 407]}}, "density_of_states": {"bin_width_cm-1": 40, "percent_of_modes": [6, 23, 12, 10, 3, 3, 3, 15, 7, 1, 11, 5, 1, 0], "percent_imaginary": 2.0}, "mean_frequency_cm-1": null, "zero_point_energy_meV_per_atom": null, "vibrational_entropy_J_per_K_mol_atoms": null, "isochoric_heat_capacity_J_per_K_mol_atoms": null}, "structure": {"cell": {"a": 6.057, "b": 4.871, "c": 5.07}, "sites": [["Pb", "4c", 0.229, 0.25, 0], ["O", "4c", 0.1344, 0.25, 0.4441]], "relaxed_in": "r²SCAN+rVV10", "starting_structure": "a calculated one from the Open Quantum Materials Database"}, "ground_state": {"method": "r²SCAN+rVV10", "program": "our DFT code", "energy_above_hull_meV_per_atom": 36, "magnetic_order": "none"}, "notes_on_the_results": {"notes": ["There are imaginary modes at 3 of the 8 wavevectors that were calculated. The lowest calculated mode is 120i cm⁻¹ at the zone-boundary point q = (0, 0, 1). It has 97% of its kinetic energy on O, and moves the atoms mostly along b. O moves furthest. So the crystal would distort at 0 K, unless zero-point motion prevents it. Heat can make such a structure stable, which harmonic phonons can't show.", "The sums over the modes don't count as values, since they need every mode to be real. With every imaginary mode, which is 2.0% of all, taken as a real one of the same size, the sums over the zone give a mean frequency of 202 cm⁻¹, a zero-point energy of 37.5 meV per atom, and at 298 K an entropy of 35.2 and a heat capacity of 22.4 J/(K·mol of atoms). The lowest gap in the spectrum runs from 381 to 389 cm⁻¹.", "The remaining notes are on the crystal's structure and ground state.", "The crystal's relaxation began in space group C2 with 4 atoms in the primitive cell, and ended within 0.03 Å of the higher symmetry of space group Aem2.", "The crystal lies 36 meV per atom above another structure of this formula, a measured one (COD 9012701) in space group P4/nmm."]}, "run_times": {"this_property": ["Our DFT code, r²SCAN+rVV10 single point, 9 runs (4 atoms, 384 k-points): 13 to 21 s each on 4 vCPUs (Intel Xeon), summing to 2.6 min.", "Our DFT code, r²SCAN+rVV10 single point, 38 runs: from 7 s (8 atoms, 192 k-points) to 31 s (16 atoms, 96 k-points) on 16 vCPUs, summing to 10 min.", "Our DFT code, r²SCAN DFPT permittivity and Born charges with their ground state (4 atoms, 192 k-points, 384-point k-mesh for the field's response in a reduced basis, 1,568-point k-mesh for the sum of the electric susceptibility): 2.6 min on 4 vCPUs (Intel Xeon).", "phonopy, phonon spectrum and thermal properties from given force constants (4 atoms): 3 s on 4 vCPUs (AMD EPYC).", "phonopy, phonon density of states from given force constants (4 atoms): 2 s on 4 vCPUs (AMD EPYC).", "phonopy, phonon dispersion from given force constants (4 atoms): 2 s on 4 vCPUs (AMD EPYC).", "Together these used 3.0 vCPU-hours."]}}